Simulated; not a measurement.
{"formula": "CsRb3I4", "space_group": "Cmmm", "property": "effective masses", "method": {"name": "r²SCAN+rVV10 without spin–orbit coupling or phonons, as the bare bands' conductivity masses, averaged over each edge's carriers at 300 K", "program": "The DFT code and BoltzTraP2 26.3.1", "known_error": "In our tests against HSE06 with spin–orbit coupling, r²SCAN's mean masses were 8% off for the electrons of 12 semiconductors and 13% off for the holes of nine, which were mostly too light."}, "notes": ["A carrier's mass is the harmonic mean over directions.", "The distance to the next band is the least at one k-point, among the states within 0.1 eV of the edge.", "Spin–orbit coupling on its heavy atoms can change the masses markedly.", "The remaining notes are on the crystal's structure and ground state.", "The gap of a halide in r²SCAN+rVV10 is typically 25 to 35% too narrow, by our tests.", "With spin–orbit coupling a gap in r²SCAN+rVV10 is usually too narrow, so it needn't be nearer the real one than the gap without."], "values": {"electron_mass_mₑ": 0.35, "electron_density_of_states_mass_mₑ": 0.34, "effective_density_of_conduction_states_at_300_K_per_cm3": 5.1e+18, "conduction_bottom_at": "Γ", "distance_to_the_next_conduction_band_eV": 0.49, "hole_mass_mₑ": 2.5, "hole_masses_by_direction_mₑ": {"along c": 2.3, "along a": 2.4, "along b": 2.8}, "hole_density_of_states_mass_mₑ": 4.7, "effective_density_of_valence_states_at_300_K_per_cm3": 2.6e+20, "valence_top_at": "Γ", "distance_to_the_next_valence_band_eV": 0.0}, "structure": {"cell": {"a": 10.48, "b": 14.8, "c": 5.225}, "sites": [["Cs", "2a", 0, 0, 0], ["Rb", "2b", 0.5, 0, 0], ["Rb", "4f", 0.25, 0.25, 0.5], ["I", "4h", 0.2601, 0, 0.5], ["I", "4i", 0, 0.2549, 0]], "relaxed_in": "r²SCAN+rVV10", "starting_structure": "a calculated one from the Alexandria database"}, "ground_state": {"method": "r²SCAN+rVV10", "program": "dft", "energy_above_hull_meV_per_atom": 13, "magnetic_order": "none"}, "run_times": {"this_property": ["r²SCAN+rVV10 single point with band energies (8 atoms, 32 k-points, bands at 30 k-points): 18 s on 4 vCPUs (Intel Xeon).", "r²SCAN+rVV10 single point with band energies, 5 runs (8 atoms, 32 k-points): from 6 s (bands at 153 k-points) to 18 s (bands at 251 k-points) on 16 vCPUs, summing to 63 s.", "BoltzTraP2, band interpolation and Boltzmann transport (8 atoms, 10 bands, 459 irreducible k-points): 10 s on 4 vCPUs (Intel Xeon).", "Together these used 19 vCPU-minutes."]}}